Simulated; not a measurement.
{"formula": "Sc8RhGa2", "space_group": "C2/m", "property": "altermagnetism and spin splitting", "method": {"name": "r²SCAN", "program": "dft", "known_error": "Its classing of a given order agreed with a second analysis for all 137 antiferromagnets in our tests, so it is as sure as the calculated order and structure."}, "notes": ["The remaining notes are on the crystal's structure and ground state.", "r²SCAN can give a metal moments that are too large, or that the real one lacks, and can choose the wrong order."], "values": {"is_altermagnet": false, "largest_spin_moment_within_a_sphere_μB": 0.44}, "structure": {"cell": {"a": 16.1, "b": 4.732, "c": 6.692, "beta": 114.56}, "sites": [["Sc", "4i", 0.0941, 0, 0.4333], ["Sc", "4i", 0.1619, 0, 0.9478], ["Sc", "4i", 0.3039, 0, 0.7133], ["Sc", "4i", 0.4808, 0, 0.2109], ["Rh", "2a", 0, 0, 0], ["Ga", "4i", 0.3271, 0, 0.3235]], "relaxed_in": "r²SCAN", "starting_structure": "a calculated one from the Alexandria database"}, "ground_state": {"method": "r²SCAN", "program": "dft", "energy_above_hull_meV_per_atom": 68, "magnetic_order": "antiferromagnetic"}, "notes_on_the_results": {"notes": ["In the calculated order, spins are parallel out to 5.37 Å, and opposed in all of the Sc2–Sc2 pairs at 5.54 Å and in none of the Sc2–Sc3 pairs at 5.75 Å. That leaves out the Sc atoms with smaller moments. An element's sites are numbered as they come in the structure. The real crystal's pattern can be another.", "It isn't an altermagnet, since a translation takes one spin's atoms to the other's, which makes the two spins' bands the same at every k-point. None of the orders that were searched is one."]}}